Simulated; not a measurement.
{"formula": "Sr5Fe3W2O15", "space_group": "I4/m", "property": "electric field gradients and quadrupole couplings", "method": {"name": "r²SCAN+U (U = 2.5 eV on Fe and 3 eV on W)", "program": "dft", "known_error": "In our tests on 74 crystals, none a known magnet or with a U, 83 quadrupole couplings lay typically 10% from the measured ones, but small ones can be far off, and in four salts with nearly degenerate d orbitals Fe's Mössbauer splittings were mostly 1.6 to 3 times too large."}, "notes": ["The gradients are for atoms at rest. Vzz is the tensor's principal value of largest size. A coupling is the size of eQVzz/h, for the isotope's tabulated quadrupole moment Q (Stone, IAEA, INDC(NDS)-0833, 2021). A site's number counts its element's sites in the structure's order.", "Spin–orbit coupling is left out, which can move the gradients at and beside W. In our tests it moved some heavy elements' by next to nothing, and Bi's in Bi₂Se₃ by over half.", "We haven't compared a gradient at W with measurement, so the known error doesn't cover it.", "The gradients are those of the magnetic state, whose order, uneven filling of the orbitals or slight distortion can give a site a gradient or an asymmetry that the structure's symmetry forbids. Where it makes a site's atoms differ, the largest is given. An NQR line leaves out the hyperfine field of that order, which would split it.", "The remaining notes are on the crystal's structure and ground state.", "r²SCAN+U can choose the wrong magnetic order, or give one to a crystal that really has none."], "caution": "The crystal's structure or ground state is in some doubt; see the notes after the results.", "structure": {"cell": {"a": 12.448, "c": 7.999}, "sites": [["Sr", "4d", 0, 0.5, 0.25], ["Sr", "16i", 0.095, 0.1922, 0.2387], ["Fe", "2a", 0, 0, 0], ["Fe", "2b", 0, 0, 0.5], ["Fe", "8h", 0.1029, 0.7018, 0], ["W", "8h", 0.2003, 0.4005, 0], ["O", "4e", 0, 0, 0.2558], ["O", "8h", 0.0632, 0.333, 0], ["O", "8h", 0.0671, 0.853, 0], ["O", "8h", 0.1293, 0.5389, 0], ["O", "8h", 0.272, 0.2651, 0], ["O", "8h", 0.3372, 0.473, 0], ["O", "16i", 0.0989, 0.6989, 0.2599]], "relaxed_in": "r²SCAN+U (U = 2.5 eV on Fe and 3 eV on W)", "starting_structure": "a guess, made by putting other elements into another crystal's structure, and relaxing or resizing it with learned potentials"}, "values": {"sites": {"Sr1": {"Vzz_1e21_V_per_m2": -3.24, "asymmetry": 0.0, "isotope": "87Sr", "quadrupole_coupling_size_MHz": 23.9, "highest_NQR_line_MHz": 3.99}, "Sr2": {"Vzz_1e21_V_per_m2": -3.63, "asymmetry": 0.45, "isotope": "87Sr", "quadrupole_coupling_size_MHz": 26.8, "highest_NQR_line_MHz": 4.39}, "Fe1": {"Vzz_1e21_V_per_m2": 1.85, "asymmetry": 0.0}, "Fe2": {"Vzz_1e21_V_per_m2": -8.71, "asymmetry": 0.0}, "Fe3": {"Vzz_1e21_V_per_m2": 3.02, "asymmetry": 0.0}, "W": {"Vzz_1e21_V_per_m2": 1.31, "asymmetry": 0.29}, "O1": {"Vzz_1e21_V_per_m2": 4.76, "asymmetry": 0.0, "Vzz_axis": "along c (towards a neighbouring Fe)", "isotope": "17O", "quadrupole_coupling_size_MHz": 2.95, "highest_NQR_line_MHz": 0.884}, "O2": {"Vzz_1e21_V_per_m2": 2.25, "asymmetry": 0.07, "Vzz_axis": "at right angles to c (towards a neighbouring Fe)", "isotope": "17O", "quadrupole_coupling_size_MHz": 1.4, "highest_NQR_line_MHz": 0.418}, "O3": {"Vzz_1e21_V_per_m2": 4.71, "asymmetry": 0.04, "Vzz_axis": "at right angles to c (towards a neighbouring Fe)", "isotope": "17O", "quadrupole_coupling_size_MHz": 2.91, "highest_NQR_line_MHz": 0.874}, "O4": {"Vzz_1e21_V_per_m2": 2.91, "asymmetry": 0.09, "Vzz_axis": "at right angles to c (along its bonds to Fe and W)", "isotope": "17O", "quadrupole_coupling_size_MHz": 1.8, "highest_NQR_line_MHz": 0.539}, "O5": {"Vzz_1e21_V_per_m2": 2.08, "asymmetry": 0.44, "Vzz_axis": "at right angles to c (towards a neighbouring Fe)", "isotope": "17O", "quadrupole_coupling_size_MHz": 1.29, "highest_NQR_line_MHz": 0.373}, "O6": {"Vzz_1e21_V_per_m2": 3.09, "asymmetry": 0.12, "Vzz_axis": "at right angles to c (towards a neighbouring Fe)", "isotope": "17O", "quadrupole_coupling_size_MHz": 1.91, "highest_NQR_line_MHz": 0.572}, "O7": {"Vzz_1e21_V_per_m2": 2.21, "asymmetry": 0.23, "Vzz_axis": "along c (along its bonds to Fe and W)", "isotope": "17O", "quadrupole_coupling_size_MHz": 1.37, "highest_NQR_line_MHz": 0.406}}}, "ground_state": {"method": "r²SCAN+U", "program": "dft", "energy_above_hull_meV_per_atom": 8, "magnetic_order": "ferrimagnetic", "kind_of_order_is_decided_in_this_method": false}, "notes_on_the_results": {"notes": ["By Löwdin's projections, O1's p orbital along the axis of Vzz holds 1.65 electrons, and the two across it 1.73 each on average; O3's p orbital along the axis of Vzz holds 1.65 electrons, and the two across it 1.73 each on average; O6's p orbital along the axis of Vzz holds 1.64 electrons, and the two across it 1.69 each on average. These counts move charge from anions to cations, so they compare only between sites with like neighbours, and to about 0.03 electron. In our tests an imbalance of under 0.2 electron followed the gradient poorly.", "At Sr1, Sr2, Fe1, Fe2, Fe3 and W, a coarser mesh of k-points may change the gradient by up to a quarter, or by 0.04 × 10²¹ V/m² where it is small.", "The remaining notes are on the crystal's structure and ground state.", "The magnetic order is undecided, since the lowest states are too close to rank with confidence.", "The electrons with a U may settle in several states, and this is the lowest that a search found in this cell.", "The crystal comes out as a metal with its U, which suits insulators: a U favours moments, and an order of charges or orbitals that would open a gap can be missed."]}, "run_times": {"this_property": ["r²SCAN+U single point with electric field gradients, 2 runs (50 atoms, spin-polarised): 3.6 min (96 k-points) and 5.2 min (180 k-points) on 16 vCPUs.", "r²SCAN+U single point (50 atoms, 160 k-points, spin-polarised): 2.9 min on 16 vCPUs (AMD EPYC).", "Together these used 3.1 vCPU-hours."]}}